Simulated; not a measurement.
{"formula": "GaN", "space_group": "F-43m", "property": "relaxed structure and ground state", "method": {"name": "LAK", "program": "VASP 6.6.1", "in_general": "The crystal is relaxed with density functional theory in VASP, a plane-wave PAW code, using LAK, a meta-GGA functional, with spin. DFT starts from a learned potential's guess (PET-MAD or PET-OMat) where that lies near the starting structure, and from the starting structure too where the guess goes far. A few collinear magnetic orders are tried wherever a moment survives, and the relaxation keeps the starting symmetry unless such an order lowers it. All this is at 0 K, for perfectly ordered crystals, without zero-point energy, spin–orbit coupling, a Hubbard U or long-range dispersion forces. VASP gives the energies, forces and stresses, and our own optimiser moves the atoms and the cell, with the stress corrected for the finite cutoff."}, "structure": {"cell": {"a": 4.548}, "sites": [["Ga", "4a", 0, 0, 0], ["N", "4c", 0.25, 0.25, 0.25]], "relaxed_in": "LAK", "starting_structure": "a calculated one from the Open Quantum Materials Database", "before_relaxation": {"space_group": "F-43m", "cell": {"a": 4.516}, "sites": [["Ga", "4a", 0, 0, 0], ["N", "4c", 0.25, 0.25, 0.25]]}}, "values": {"volume_Å3_per_atom": 11.76, "density_g_per_cm3": 5.91, "formation_energy_eV_per_atom": -0.641, "band_gap_eV": 2.34, "least_direct_gap_eV": 2.34, "magnetic_order": "none"}, "notes_on_the_results": {"notes": ["Relaxed GaN: space group F-43m, 2 atoms in the primitive cell, 11.76 Å³ per atom, 5.91 g/cm³", "Neighbours: Ga has 4 N at 1.97 Å [GaN₄ tetrahedron]. N has 4 Ga at 1.97 Å. The shortest Ga–Ga distance is 3.22 Å.", "Formation energy: −0.641 eV per atom, from α-Ga (space group Cmce) and N₂ molecules.", "Magnetism: no moments survive from a start with parallel spins.", "Band gap (LAK): 2.34 eV, direct, at Γ."]}, "run_times": {"this_calculation": ["VASP, LAK single point, 2 runs (2 atoms): 16 s (9×9×9 k-mesh) and 17 s (6×6×6 k-mesh, spin-polarised, light settings) on 4 vCPUs (Intel Xeon).", "The learned potential PET-OMat, finite-difference Hessian to precondition DFT's relaxation (2 atoms): 9 s on 4 vCPUs (AMD EPYC).", "VASP, LAK relaxation (2 atoms, 6×6×6 k-mesh, 3 steps): 31 s on 4 vCPUs (Intel Xeon).", "VASP, LAK single point with band energies (2 atoms, 7×7×7 k-mesh, bands at 98 k-points): 45 s on 4 vCPUs (Intel Xeon).", "Together these used 7.9 vCPU-minutes."]}}